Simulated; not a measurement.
{"formula": "Pd4InSi", "space_group": "Pnma", "property": "Bader charges", "method": {"name": "r²SCAN, with Bader's analysis of the density", "program": "our DFT code", "known_error": "In our tests on over 100 crystals, our DFT code's and VASP's mean charges of an element differed by 0.01 e in the median, and by about 0.3 e at most, in perchlorates, where our DFT code's match a calculation with all the electrons."}, "notes": ["Sites are numbered by element in the order of the structure's list, and are given only where an element's atoms differ by 0.05 e or more.", "A Bader charge is not an oxidation state: in a salt it's usually smaller, and in an alloy it also counts how the atoms share the space.", "Our own script averages the atoms' charges, and gives any maximum of the density on a bond between two like atoms of a non-metal or metalloid to those atoms.", "Electrons between the atoms, as in an electride, count as an atom's unless the density has a maximum there."], "values": {"mean_charges_e": {"Pd": -0.39, "In": 0.66, "Si": 0.91}, "charges_of_unlike_sites_e": {"Pd1": -0.41, "Pd2": -0.36, "Pd3": -0.48, "Pd4": -0.32}, "mean_basin_volumes_Å3": {"Pd": 17.0, "In": 16.1, "Si": 9.9}}, "structure": {"cell": {"a": 6.852, "b": 3.461, "c": 15.864}, "sites": [["Pd", "4c", 0.002, 0.25, 0.065], ["Pd", "4c", 0.0614, 0.25, 0.7969], ["Pd", "4c", 0.1261, 0.25, 0.355], ["Pd", "4c", 0.1351, 0.25, 0.5448], ["In", "4c", 0.2536, 0.25, 0.1907], ["Si", "4c", 0.2483, 0.25, 0.9448]], "relaxed_in": "r²SCAN", "starting_structure": "a calculated one from the Alexandria database"}, "ground_state": {"method": "r²SCAN", "program": "our DFT code", "energy_above_hull_meV_per_atom": 13, "magnetic_order": "none"}, "run_times": {"this_property": ["Our DFT code, r²SCAN single point with Bader charges (24 atoms, 224 k-points): 77 s on 16 vCPUs (Intel Xeon)."]}}